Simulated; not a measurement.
{"formula": "SrAl4Se7", "space_group": "Pmn2_1", "property": "orbital make-up of the electronic states", "method": {"name": "r²SCAN+rVV10, with Löwdin's projections of the states", "program": "our DFT code", "known_error": "In our tests on 61 crystals, our DFT code and VASP agreed within 0.05 eV on a centre and 1 point on a share nine times in ten, but another choice of orbitals often changes a share by 10 to 60% of itself, and typically moves a centre by 0.1 eV, or by 0.3 for an early metal's d and 0.7 for a metal's p."}, "notes": ["Our DFT code projects the states on free atoms' orbitals, made orthogonal by Löwdin's method, and our own script averages over energy, so counts and shares are approximate.", "A shell's centre is the mean energy of the middle 80% of its filled states, over all its element's atoms, and its marks are the means around their 10% and 90% points. Its count includes its share of the bonds, so a formally empty shell has one too.", "Energies are from the valence-band top, and states are counted down to −17 eV. A shell may have gaps between its marks, so its centre is a mean and needn't be a level. Weight in a distant band can pull a mark far out, and the centre too.", "The shares of the highest filled and the lowest empty state are means over any states that are degenerate with them. Those within 0.3 eV can differ, since a flatter band nearby can outweigh that state.", "The empty d shell of Sr is projected on for the shares, and not for the counts.", "The d shell of Sr is wide enough to take in part of the neighbours' states, so its weight in the filled states can be too high.", "These states are calculated without spin–orbit coupling, which would split Se 4p.", "The remaining notes are on the crystal's structure and ground state.", "The gap in r²SCAN+rVV10 is typically 20 to 30% too narrow, by our tests."], "caution": "Some of these results are doubtful; see the notes after them.", "structure": {"cell": {"a": 15.519, "b": 6.508, "c": 6.223}, "sites": [["Sr", "2a", 0, 0.1107, 0], ["Al", "4b", 0.1204, 0.6606, 0.3004], ["Al", "4b", 0.249, 0.1765, 0.3142], ["Se", "2a", 0, 0.847, 0.432], ["Se", "4b", 0.1141, 0.3128, 0.4097], ["Se", "4b", 0.1154, 0.6981, 0.9207], ["Se", "4b", 0.2457, 0.182, 0.9219]], "relaxed_in": "r²SCAN+rVV10", "starting_structure": "a calculated one from the Alexandria database"}, "values": {"filled_shells": {"Al 3p": {"electrons_per_atom": 1.7, "centre_eV": null, "lower_mark_eV": null, "upper_mark_eV": -1.3}, "Se 4p": {"electrons_per_atom": 4.7, "centre_eV": -1.96, "lower_mark_eV": -4.6, "upper_mark_eV": -0.4}}, "shares_within_0.3_eV_of_the_valence_band_top_percent": {"Se 4p": 91, "Sr 4d": 4, "Al 3p": 2, "the rest": 3}, "shares_within_0.3_eV_of_the_conduction_band_bottom_percent": {"Sr 4d": 24, "Al 3p": 22, "Se 4p": 11, "the rest": 42}, "shares_of_the_highest_filled_state_percent": {"Se 4p": 91, "Sr 4d": 3, "Al 3p": 1, "the rest": 4}, "shares_of_the_lowest_empty_state_percent": {"Sr 4d": 27, "Al 3p": 21, "Se 4p": 11, "the rest": 41}}, "ground_state": {"method": "r²SCAN+rVV10", "program": "our DFT code", "energy_above_hull_meV_per_atom": 49, "magnetic_order": "none"}, "notes_on_the_results": {"notes": ["Part of Al 3p lies far down, among the s bands, which pull its lower mark down to −12.6 eV, and can pull its centre too, which comes out at −5.48 eV, so neither is given as a value.", "The rest of the states lies in shells that aren't named, such as most elements' outer s, or in no orbital, as between the atoms. At the conduction-band bottom it is so large that the named shells are a poor description. Most metals' empty p shells aren't projected on, so their neighbours' counts and shares take in part of that weight."]}, "run_times": {"this_property": ["Our DFT code, r²SCAN+rVV10 single point with density of states, 2 runs (24 atoms, 48 k-points, 324-point k-mesh for the density of states): 2.5 min each on 16 vCPUs (AMD EPYC).", "Of these, the runs added for the analysis of the shells (methods run: r²SCAN+rVV10) used 41 vCPU-minutes.", "Of these, the runs added for the analysis of the band edges (methods run: r²SCAN+rVV10) used 40 vCPU-minutes.", "A calculation may also rest on runs that weren't added for it."]}}